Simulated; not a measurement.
{"step": "Mo(NH3)Cl2* → Mo(HCl)(NH2)Cl*", "face": "β-Mo₂N(001)", "about": "Part of a network of reactions for the thermal atomic layer deposition of Mo2N on itself. The slab was cut from the crystal at rev-vdW-DF2's lattice (a = 4.244, c = 7.987 Å), and is 10.3 Å thick, with its lowest 67% of atoms held and Mo and N outermost. In rev-vdW-DF2 it had the lowest surface energy of 12 endings with the film's own formula, of 8 low-index faces that aren't polar, each in its smallest cell. In rev-vdW-DF2's tests of this slab with Cl, CO and an adatom, a finer k-mesh than the energies' moved an energy of adsorption by up to 0.03 eV (1.3%), a wider cell (where the site was the same) by 0.01 eV (0.4%), and more held layers by 0.01 eV (0.6%), where the percentages are of those energies' mean size. In rev-vdW-DF2 3.5% of the bulk crystal's phonon modes are imaginary, down to 125i cm⁻¹, so it may distort, though this slab didn't. By that functional's static energies this ending would take up more N wherever the film is stable, so a lone fragment here binds to a face that would probably be partly covered. Vibrations are taken on a rigid slab, so by the reduced mass the stretch of a bond to one of its N, other than H's, can be a quarter or more too low. The film is taken to be this form of the crystal, though it may grow in another, or be amorphous.", "method": "Plane-wave PAW DFT in our DFT code. rev-vdW-DF2 made the structures and vibrations, from starts that learned potentials proposed, and r²SCAN+rVV10, optB88-vdW and RPBE are single points on those structures. optB88-vdW is close kin to rev-vdW-DF2, so their agreement shows little, and RPBE has no dispersion, so it binds large fragments too weakly. A star marks what is adsorbed. Each fragment is alone in its cell on a clean face, where a film that grows is crowded and rough. Energies are electronic, with no zero-point energy unless they say so. The slab is Mo72N36, with its lowest 72 atoms held, in a cell of 1.08 nm² by 27.5 Å, with a dipole correction. Its k-mesh is 2×2 shifted for structures and 3×3 shifted for energies, which are extrapolated from a Gaussian smearing of 0.2 eV. Each energy had a search for lower electronic states. rev-vdW-DF2's also tested for a magnet, and the other methods have spin only where it found one. Wavenumbers are with the slab held still, so by the reduced mass the stretch of a bond to one of its atoms is too low, by up to about half where that atom is much the lighter. Reactants and products are each at their lowest found, and apart, from runs that aren't among those timed here. Atoms count as bonded within 1.22 times the sum of their covalent radii plus 0.1 Å, and hollows of different stacking aren't told apart.", "search": "The learned potential PET-MAD began 18 scans and 40 guesses with the bonds half made, and refined the lowest, which it also tried at 24 other places. Another learned potential climbed from 32 copies of the lowest tops. DFT tried 2 of the lowest paths, and a lower one may exist. Moves between sites and conformers are taken to be faster than the step. One calculator jumped between all these structures, which is the likely cause of any warning on its trajectory's energy.", "known_errors": ["Against 15 barriers of small molecules on Ru, Rh, Ir and NiAl, derived from measurements (three are those of functionals that match molecular beams, one of them RPBE), the mean absolute error was 0.41 eV (46% of the mean size) in rev-vdW-DF2, 0.50 (55%) in r²SCAN+rVV10, 0.35 (39%) in optB88-vdW and 0.16 (18%) in RPBE. On average rev-vdW-DF2 put the 7 from the gas 0.56 eV (77%) too low, the 5 splittings on the surface 0.29 eV (31%) too low and the 3 recombinations 0.28 eV (22%) too high. In rev-vdW-DF2, 29 differences between them of over 0.2 eV (0.87 on average) were 58% off, and 86% had the right sign. So rev-vdW-DF2 missed our pass mark (0.2 eV and 25%, with differences under 50% off and 85% right in sign). RPBE met it. Trends between faces are barely tested. No measured case had a halogen, a precursor or a large ligand, or was on Mo or a silicide.", "In all 26 whole reactions that were checked against tabulated enthalpies (of metal halides, carbonyls and RuO₄), all four methods put the way from the gaseous precursor to the film too far uphill, by a mean 1.6 to 1.9 eV a molecule (47% to 57% of the mean size). Their spread doesn't show this error, and how it's shared among the steps is unknown.", "A random 162 steps were searched again on PET-MAD alone, about three times as hard and from another seed. In rev-vdW-DF2 its top was over 0.1 eV lower (about 14% of a typical barrier) in 24, and that much higher in 11. Only 10 of the lower ones were converged saddles that lead to the products, and those were at most 0.5 eV lower.", "As a test of the program alone, VASP made r²SCAN+rVV10 single points on the same structures for 1099 steps of smaller fragments without spin. Its barriers differed from our DFT code's by a mean 0.004 eV (0.6% of their mean size), and by at most 0.03."], "outcome": "The top is a saddle that was converged on DFT's forces, with a negative curvature along its mode. DFT relaxations from its two sides gave the structures before and after it. Those could stop at 0.05 eV/Å, so either may be a shelf and no true minimum.", "top_above_the_reactants_eV": {"rev-vdW-DF2": 1.64, "r²SCAN+rVV10": 1.79, "optB88-vdW": 1.72, "RPBE": 1.72, "range": "0.15 eV, 9% of their mean size (0.15 eV without RPBE)"}, "reaction_energy_eV": {"rev-vdW-DF2": 1.36, "r²SCAN+rVV10": 1.49, "optB88-vdW": 1.36, "RPBE": 1.35, "range": "0.14 eV, 10% of their mean size (0.13 eV without RPBE)", "signs": "agree"}, "rates": {"about": "By transition-state theory, at kT/h over the highest in free energy of the top and the two sides, with no tunnelling, diffusion or count of equivalent paths. Where two fragments meet, a constant is per site, and is to be multiplied by both coverages. The adsorbate's atoms vibrate harmonically on a rigid slab, with imaginary modes and those under 50 cm⁻¹ raised to that, which understates the entropy of what is loosely bound.", "°C": [200, 300, 400], "forward": {"rev-vdW-DF2_zero_point_change_to_the_top_eV": -0.16, "rev-vdW-DF2_prefactor_over_the_top_at_300_°C_per_s": "4.1e+12", "log10_rate_constant_per_s": {"rev-vdW-DF2": [-3.1, -0.3, 1.6], "r²SCAN+rVV10": [-4.7, -1.7, 0.5], "optB88-vdW": [-4.0, -1.1, 1.0], "RPBE": [-4.0, -1.1, 1.0], "range": [1.6, 1.4, 1.1], "range_without_RPBE": [1.6, 1.4, 1.1]}}, "backward": {"rev-vdW-DF2_zero_point_change_to_the_top_eV": -0.03, "rev-vdW-DF2_prefactor_over_the_top_at_300_°C_per_s": "2.8e+12", "log10_rate_constant_per_s": {"rev-vdW-DF2": [9.7, 10.2, 10.5], "r²SCAN+rVV10": [9.5, 10.1, 10.4], "optB88-vdW": [8.9, 9.5, 10.0], "RPBE": [8.8, 9.4, 9.9], "range": [0.9, 0.8, 0.6], "range_without_RPBE": [0.8, 0.7, 0.5]}}}, "in_rev-vdW-DF2": {"apart": {"Mo(NH3)Cl2*": "Mo to 4 Mo; Cl to 1 Mo (×2)", "Mo(HCl)(NH2)Cl*": "Mo to 4 Mo; Cl to 1 Mo; N to 1 Mo"}, "along_the_path": {"before": {"eV_against_the_top_on_the_structures_mesh": -0.53, "parting_N4–H5_Å": 1.04, "forming_Cl2–H5_Å": 2.23, "bonded": "Mo to 4 Mo; Cl to 1 Mo; N to 1 Mo"}, "top": {"eV_against_the_top_on_the_structures_mesh": 0.0, "parting_N4–H5_Å": 1.97, "forming_Cl2–H5_Å": 1.32, "bonded": "Mo to 4 Mo; Cl to 1 Mo; N to 1 Mo"}, "after": {"eV_against_the_top_on_the_structures_mesh": -0.06, "parting_N4–H5_Å": 2.92, "forming_Cl2–H5_Å": 1.3, "bonded": "Mo to 4 Mo; Cl to 1 Mo; N to 1 Mo"}}, "at_the_top": {"bonds_to_the_slab_Å": {"Mo1–Mo(s)": [2.42, 2.8, 2.83, 2.87], "Cl3–Mo(s)": [2.47], "N4–Mo(s)": [2.17]}, "own_bonds_Å": {"Mo1–Cl2": 2.73, "Mo1–Cl3": 2.39, "Mo1–N4": 2.11, "Cl2–H5": 1.32, "N4–H6": 1.03, "N4–H7": 1.03}, "bader_charge_e": -0.43, "bader_charges_e": {"Mo1": 0.62, "Cl2": -0.32, "Cl3": -0.57, "N4": -1.19, "H5": 0.32, "H6": 0.36, "H7": 0.35}, "work_function_eV": {"clean": 4.15, "with_it": 3.74}, "d_band_centre_of_the_bonded_atoms_when_clean_eV": -0.3, "largest_move_of_a_slab_atom_Å": 0.24, "wavenumbers_cm-1": "236i 31 83 100 121 131 153 193 202 225 305 328 419 502 605 715 786 1457 2464 3267 3366", "structure_Å": "Mo1 0.00 0.00 1.54; Cl2 0.27 -0.61 4.19; Cl3 1.55 1.72 2.14; N4 -1.58 -1.37 1.84; H5 -0.77 -1.22 3.64; H6 -2.50 -1.07 2.18; H7 -1.43 -2.36 2.09; Mo(s) -1.64 -1.35 -0.32; Mo(s) 1.40 1.67 -0.32; Mo(s) -1.53 1.55 -0.22; Mo(s) 1.25 -1.24 -0.11"}}, "run_times": ["a search for a fragment's poses with the learned potential PET-MAD (115 atoms): 616 s on 16 vCPUs (Intel Xeon).", "a search for a step's saddles with the learned potential PET-MAD (115 atoms): 3,059 s on 16 vCPUs (Intel Xeon).", "rev-vdW-DF2 search for a saddle and its ends in our DFT code, with the learned potential PET-MAD choosing the steps, 2 runs (115 atoms): 848 to 1,804 s each on 16 vCPUs (AMD EPYC).", "rev-vdW-DF2 relaxation of a slab in our DFT code (108 atoms): 56 s on 16 vCPUs (AMD EPYC).", "rev-vdW-DF2 single point on a slab in our DFT code, with a search for lower electronic states, 3 runs (108 to 115 atoms): 31 to 1,487 s each on 16 vCPUs (AMD EPYC, Intel Xeon).", "r²SCAN+rVV10 single point on a slab in our DFT code, with a search for lower electronic states, 2 runs (108 to 115 atoms): 227 to 249 s each on 16 vCPUs (AMD EPYC).", "optB88-vdW single point on a slab in our DFT code, with a search for lower electronic states, 2 runs (108 to 115 atoms): 75 to 95 s each on 16 vCPUs (AMD EPYC, Intel Xeon).", "RPBE single point on a slab in our DFT code, with a search for lower electronic states, 2 runs (108 to 115 atoms): 122 to 155 s each on 16 vCPUs (Intel Xeon).", "searches for saddles and their ends with a learned potential, and not DFT (115 atoms): 37 s on one shared H100.", "rev-vdW-DF2 force constants of an adsorbate by finite differences in our DFT code, 2 runs (115 atoms): 359 to 937 s each on 16 vCPUs (AMD EPYC, Intel Xeon)."]}